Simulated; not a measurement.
{"property": "formation energy and charge levels of a defect in a 2D semiconductor or insulator", "host": "monolayer InSe (GaSe type)", "formula": "InSe", "defect": "P on a site of In beside O on a site of Se", "symbol": "P_In–O_Se", "series": ["Atoms on a site of In, beside O on a site of Se, in monolayer InSe, with what is put in changing", "Monolayers with P on the site of a cation beside O on the site of an anion, with the host changing"], "method": "Plane-wave PAW DFT in our DFT code, on a free-standing monolayer that repeats only in its plane, with no symmetry and no vibrations. r²SCAN+rVV10 made 86 rough relaxations in a cell of 36 sites at one k-point, from different sites, remade bonds, random moves and net spins, and from the lowest neutral shapes among 120 relaxations in a learned potential. The search had no starts from the learned potential PET-MAD. In 3,051 other cases its starts gave a neutral form over 0.1 eV (4% of a typical gap) below the other first starts' in 1.0%, and such a form of another defect in 2.4%. That test covered only neutral states. r²SCAN+rVV10 relaxed the lowest few at each charge in the main cell of 144 sites at Γ, and HSE06, which has no dispersion here, relaxed the lowest few of those, and each charge's shape at the next. r²SCAN+rVV10 also tried HSE06's lowest. rev-vdW-DF2 relaxed only r²SCAN+rVV10's lowest, or failing that HSE06's. Each of these three functionals has its own lattice, which is held. Forces were brought under 0.025 eV/Å. The charges from −2 to +2 were tried. The screened hybrid is a single point on HSE06's structure. It is r²SCAN with a share of exact exchange that follows the sheet's calculated screening, from 14% at short range to 100% at long range. Spin–orbit coupling is only in the values that name it, which are single points with any moment along the normal. Each listed charge's lowest state in the main cell was tested by our DFT code's search for lower electronic states. A charged cell is corrected to a lone defect by our own form of the dielectric-slab correction (after Komsa and others, Phys. Rev. X 4, 031044), with r²SCAN+rVV10's static polarisabilities and the far atoms' potentials.", "lab_check_and_known_error": "This kind missed its lab check for levels, sites and ionisation energies, and passed it for the type of doping. The levels were measured by tunnelling in Mo and W dichalcogenides on substrates, while these sheets are free, and are themselves uncertain by 0.1 to 0.35 eV. With spin–orbit shifts added, HSE06's one-electron levels missed 21 measured depths by 0.30 eV on average (14% of the gap, against a mark of 10%), mostly by being shallower, and ordered 87% of clearly different pairs rightly. Its charge transition levels missed 12 by 0.29 eV (15%), the screened hybrid's by 0.27 (14%), and both ordered only 55% rightly. HSE06 had the measured type of doping in 24 of 26 cases, and the site, shape or spin in 10 of 14, some of them measured on thicker crystals, and two hosts' ionisation energies missed by 3% on average. Before doubtful measurements were set aside those were 25 of 29, 10 of 15 and, for three hosts, 6%. No formation energy was checked against a measurement. In r²SCAN+rVV10, and mostly in Mo and W dichalcogenides, a cell about twice as large moved formation energies and levels by 0.02 eV on average (under 1% of the mean energy or gap), though a shallow carrier's can move by 0.2. In that functional VASP repeated 49 formation energies to 0.02 eV on average (0.7% of their mean size), and 99 levels to under 0.01 eV (0.3% of the gap). In 59 cases from across this kind, a search with three times the starts found an HSE06 state that was over 0.1 eV lower (4% of a typical gap) at 10 of 195 charges, by up to 0.85 eV, though at none in a Mo or W dichalcogenide.", "definitions": "A defect counts as named while its guests stay near their sites and no other atom leaves its own by most of a bond. Other defects of the same atoms, such as swaps, weren't searched in full. Charge transition levels are thermodynamic, between the lowest shapes and spins found at each charge, and include the weakly screened energy of charging a sheet in vacuum. Of the band gaps, only the screened hybrid's and G₀W₀'s have that energy too, so a level just beyond another method's edge (a negative depth) can be inside a free sheet's gap. The screened hybrid's depths can be a few tenths of an eV too large, as its gap is mostly wider than G₀W₀'s and lacks spin–orbit coupling. A substrate or a dielectric would narrow the gap, and make donors and acceptors shallower. A carrier spreads over the cell if its mean weight on the outer half of the atoms is over 60% of that on all. A charge that is only such a carrier isn't counted, and a method that doesn't hold a charge has no value for its levels. A defect that is positive at mid-gap acts as a donor, and one that is negative as an acceptor, while a neutral one may still be a deep trap. There two charges are given where a level lies within 0.1 eV, and a neutral defect's spread carrier counts as given up. The screening length is 2π times the in-plane polarisability. One-electron levels are Kohn–Sham eigenvalues above that method's valence band, aligned by the far atoms with no charge correction. They're among the ten bands on either side of the last filled one, less those that spread over the cell. Without spin or spin–orbit coupling each holds two electrons. HSE06's solid reservoirs have r²SCAN+rVV10's cells, which are scaled to its own minimum unless they hold layers, chains or molecules. In a limit that is rich in one of the host's elements, the monolayer sets the other's, and no further compound is considered. A method in which the monolayer is unstable against its elements has no such limits. Heights count from the bent sheet, and nearest atoms are in Å from the defect's middle, with z along the normal. Moments are Hirshfeld's. A small v is a vacancy.", "notes": ["In HSE06 and r²SCAN+rVV10 neutral P_In–O_Se is metastable, since the same atoms are lower as another defect, which is described at the end. No barrier between them was calculated, and no other neutral value is of that form.", "In HSE06 and the screened hybrid the charge +1 is stable over less than 0.15 eV, which is within the method's error.", "In HSE06 the charge -1 is stable over less than 0.15 eV, which is within the method's error.", "In the screened hybrid the charge -2 is stable over less than 0.15 eV, which is within the method's error."], "host_values": {"lattice_constants_Å": {"HSE06": [4.039], "r²SCAN+rVV10": [4.007], "rev-vdW-DF2": [4.049]}, "bonds_in_HSE06_Å": {"In–Se": [2.65], "In–In": [2.8]}, "band_gap_eV": {"HSE06": 2.27, "screened hybrid": 3.18, "r²SCAN+rVV10": 2.07, "rev-vdW-DF2": 1.46, "r²SCAN+rVV10 with spin–orbit coupling": 2.05, "G₀W₀ from r²SCAN, on HSE06's structure": 3.02}, "valence_band_from_the_vacuum_eV": {"HSE06": -6.43, "screened hybrid": -6.95, "r²SCAN+rVV10": -6.27, "rev-vdW-DF2": -6.16, "r²SCAN+rVV10 with spin–orbit coupling": -6.24}, "static_screening_length_in_r²SCAN+rVV10_Å": 40.1, "carriers_trapped_by_the_perfect_sheet": {"about": "In the same cells and methods, the sheet with no defect was searched for a pair of holes or of electrons that traps itself, from joined atoms and broken bonds, and in HSE06 for a single carrier, from a few distortions. A positive depth means that they are lower trapped than in the band, and a negative one that the state is metastable. No barrier to trapping was calculated, and none of this was checked against a measurement.", "states": [{"carriers": "a hole", "structure_in_HSE06": "No bond is made or broken. The largest moment is 0.09 μB, on Se.", "transition": "(+1/0)", "above_the_valence_band_eV": {"HSE06": -0.24, "screened hybrid": 0.2}}, {"carriers": "two holes", "structure_in_HSE06": "One In lies 1.09 Å outwards from a site of In, with 3 Se at 2.52 Å. One In lies 1.09 Å outwards from a site of In, with 3 Se at 2.52 Å. Those two sites are 2.80 Å apart, one above the other.", "transition": "(+2/0)", "above_the_valence_band_eV": {"HSE06": -0.41, "screened hybrid": -0.05, "r²SCAN+rVV10": -0.74}}]}, "formation_energy_eV_per_formula_unit": {"HSE06": -1.29, "r²SCAN+rVV10": -1.2, "rev-vdW-DF2": -0.89}}, "formation_energy_when_neutral_eV": {"caution": "Some of these results are doubtful; see the notes after them.", "from black P, O₂ gas, solid In (I4/mmm) and solid Se (P3_121)": {"HSE06": 1.16, "r²SCAN+rVV10": 0.93, "rev-vdW-DF2": 0.5}, "on the two limits": "They are lower bounds, since a guest's own compounds with the host's elements may form first, which can raise them by several eV.", "In-rich, with P from black P and O from O₂ gas": {"HSE06": -0.13, "r²SCAN+rVV10": -0.27, "rev-vdW-DF2": -0.39}, "Se-rich, with P from black P and O from O₂ gas": {"HSE06": -0.13, "r²SCAN+rVV10": -0.27, "rev-vdW-DF2": -0.39}, "notes_on_the_results": {"caution": ["At the charge 0 the same atoms were 0.3 eV lower as another defect, in HSE06, which isn't counted."]}}, "energy_to_part_it_into_its_two_neutral_defects_eV": {"HSE06": 0.59, "r²SCAN+rVV10": 0.47, "rev-vdW-DF2": 0.46}, "charge_with_the_Fermi_level_at_mid_gap": {"HSE06": "0", "screened hybrid": "0", "r²SCAN+rVV10": "0", "rev-vdW-DF2": "0"}, "charges_stable_within_the_gap": {"HSE06": [2, 1, 0, -1], "screened hybrid": [2, 1, 0, -1, -2]}, "charge_transition_levels": [{"transition": "(+2/+1)", "from_the_vacuum_eV": {"HSE06": -5.85, "screened hybrid": -5.98, "r²SCAN+rVV10": -5.98, "rev-vdW-DF2": -6.05, "r²SCAN+rVV10 with spin–orbit coupling": -5.98}, "above_the_valence_band_eV": {"HSE06": 0.58, "screened hybrid": 0.97, "r²SCAN+rVV10": 0.29, "rev-vdW-DF2": 0.1, "r²SCAN+rVV10 with spin–orbit coupling": 0.26}, "below_the_conduction_band_eV": {"HSE06": 1.69, "screened hybrid": 2.21, "r²SCAN+rVV10": 1.78, "rev-vdW-DF2": 1.36, "r²SCAN+rVV10 with spin–orbit coupling": 1.78}}, {"transition": "(+1/0)", "caution": "Some of these results are doubtful; see the notes after them.", "from_the_vacuum_eV": {"HSE06": -5.74, "screened hybrid": -5.84, "r²SCAN+rVV10": -5.76, "rev-vdW-DF2": -5.71, "r²SCAN+rVV10 with spin–orbit coupling": -5.76}, "above_the_valence_band_eV": {"HSE06": 0.69, "screened hybrid": 1.1, "r²SCAN+rVV10": 0.51, "rev-vdW-DF2": 0.44, "r²SCAN+rVV10 with spin–orbit coupling": 0.48}, "below_the_conduction_band_eV": {"HSE06": 1.57, "screened hybrid": 2.08, "r²SCAN+rVV10": 1.56, "rev-vdW-DF2": 1.02, "r²SCAN+rVV10 with spin–orbit coupling": 1.57}, "notes_on_the_results": {"caution": ["At the charge 0 the same atoms were 0.3 eV lower as another defect, in HSE06, which isn't counted."]}}, {"transition": "(0/-1)", "caution": "Some of these results are doubtful; see the notes after them.", "from_the_vacuum_eV": {"HSE06": -4.28, "screened hybrid": -4.43, "r²SCAN+rVV10": -4.32, "rev-vdW-DF2": -4.42, "r²SCAN+rVV10 with spin–orbit coupling": -4.32}, "above_the_valence_band_eV": {"HSE06": 2.16, "screened hybrid": 2.52, "r²SCAN+rVV10": 1.95, "rev-vdW-DF2": 1.74, "r²SCAN+rVV10 with spin–orbit coupling": 1.92}, "below_the_conduction_band_eV": {"HSE06": 0.11, "screened hybrid": 0.66, "r²SCAN+rVV10": 0.12, "rev-vdW-DF2": -0.27, "r²SCAN+rVV10 with spin–orbit coupling": 0.13}, "notes_on_the_results": {"caution": ["At the charge 0 the same atoms were 0.3 eV lower as another defect, in HSE06, which isn't counted."]}}, {"transition": "(-1/-2)", "from_the_vacuum_eV": {"HSE06": -3.78, "screened hybrid": -3.79, "r²SCAN+rVV10": -3.75, "rev-vdW-DF2": -3.98, "r²SCAN+rVV10 with spin–orbit coupling": -3.74}, "above_the_valence_band_eV": {"HSE06": 2.65, "screened hybrid": 3.15, "r²SCAN+rVV10": 2.52, "rev-vdW-DF2": 2.18, "r²SCAN+rVV10 with spin–orbit coupling": 2.5}, "below_the_conduction_band_eV": {"HSE06": -0.39, "screened hybrid": 0.03, "r²SCAN+rVV10": -0.45, "rev-vdW-DF2": -0.72, "r²SCAN+rVV10 with spin–orbit coupling": -0.45}}], "agreement_of_the_methods": "HSE06, r²SCAN+rVV10 and rev-vdW-DF2 agree on the sign of the formation energy from the elements, and span 0.66 eV, or 57% of the largest. HSE06, screened hybrid, r²SCAN+rVV10 and rev-vdW-DF2 agree on its charge at mid-gap. From the vacuum, the 4 functionals' (+2/+1) levels span 0.20 eV, or 9% of HSE06's gap. From the vacuum, the 4 functionals' (+1/0) levels span 0.13 eV, or 6% of HSE06's gap. From the vacuum, the 4 functionals' (0/-1) levels span 0.15 eV, or 7% of HSE06's gap. From the vacuum, the 4 functionals' (-1/-2) levels span 0.23 eV, or 10% of HSE06's gap.", "states": [{"charge": 2, "method": "HSE06", "net_spin_μB": 0, "structure": "One P lies 0.16 Å inwards and 0.21 Å sideways from a site of In, with 1 O at 1.52 Å, 2 Se at 2.29 and 2.32 Å and 1 In at 2.66 Å. One O lies 1.06 Å inwards and 0.77 Å sideways from a site of Se, with 1 P at 1.52 Å. From it, that site's other neighbours are 2 In at 2.52 and 3.37 Å. Around a taken site of In, Se–Se has closed from 4.04 to 3.40 Å. The two sites are 2.64 Å apart. The sheet bends by 0.2 Å across the cell. The P and the O are 1.52 Å apart.", "Bader_charges_e": ["P +1.23", "O -1.51"], "one_electron_levels_in_the_gap_eV": {"HSE06": ["1.95: empty, 47% on Se, 46% on In", "2.20: empty, 53% on In, 36% on Se, 6% on P, 5% on O"], "r²SCAN+rVV10 with spin–orbit coupling": ["1.57 (×2): empty", "1.79 (×2): empty"]}, "charge_correction_eV": 2.68, "nearest_atoms": ["P 0.01 -1.22 1.08", "O 0.14 0.25 1.45", "Se -1.76 -2.21 2.20", "Se 1.64 -2.37 2.21", "In 1.94 2.00 1.19", "In -0.11 -1.43 -1.57", "In -2.49 2.33 1.15", "Se 1.77 4.26 2.57", "Se 3.83 0.91 2.61", "In 3.97 -1.31 1.22", "In 1.91 2.12 -1.60", "Se -4.15 1.00 2.63", "In -2.07 -4.88 1.26", "Se -2.18 4.44 2.63", "In -4.17 -1.24 1.24"]}, {"charge": 1, "method": "HSE06", "net_spin_μB": 1, "structure": "One P lies 0.16 Å inwards and 0.10 Å sideways from a site of In, with 1 O at 1.51 Å, 2 Se at 2.30 Å and 1 In at 2.68 Å. One O lies 0.20 Å outwards and 1.36 Å sideways from a site of In, with 1 P at 1.51 Å. Around a taken site of In, Se–Se has closed from 4.04 to 3.44 Å. A site of Se is empty, and around it In–In is 3.36 Å, against 4.04 Å in the perfect sheet. The two sites are 2.64 Å apart. The sheet bends by 0.2 Å across the cell. The P and the O are 1.51 Å apart.", "largest_moments_μB": ["In 0.22", "In 0.22", "In 0.08", "In 0.07"], "Bader_charges_e": ["P +1.26", "O -1.51"], "one_electron_levels_in_the_gap_eV": {"HSE06": ["0.79: up, filled, 60% on In, 35% on Se, 5% on O", "1.61: down, empty, 59% on In, 35% on Se"], "r²SCAN+rVV10 with spin–orbit coupling": ["0.67: filled", "1.24: empty", "1.88 (×2): empty"]}, "charge_correction_eV": 0.68, "nearest_atoms": ["P 0.00 -1.30 1.10", "O -0.02 0.16 1.50", "Se 1.73 -2.31 2.24", "Se -1.71 -2.33 2.24", "In -1.66 2.36 1.33", "In 1.71 2.39 1.33", "In 0.01 -1.33 -1.57", "Se -3.75 1.16 2.56", "Se 3.79 1.17 2.57", "In -3.97 -1.09 1.26", "In 3.99 -1.09 1.25", "Se -1.96 4.65 2.68", "In 1.97 -4.84 1.21", "Se 2.00 4.67 2.69", "In -1.94 -4.85 1.20"], "next_states_found": [{"higher_by_eV": {"HSE06": 0.06}, "net_spin_μB": 1, "structure": "One P lies 0.10 Å inwards and 0.44 Å sideways from a site of In, with 1 O at 1.55 Å, 1 Se at 2.33 Å and 1 In at 2.67 Å. From it, that site's other neighbours are 1 Se at 2.90 Å. One O lies 1.02 Å inwards and 0.69 Å sideways from a site of Se, with 1 P at 1.55 Å and 1 In at 2.25 Å. From it, that site's other neighbours are 1 In at 3.38 Å. The two sites are 2.64 Å apart. The P and the O are 1.55 Å apart."}, {"higher_by_eV": {"HSE06": 0.62}, "net_spin_μB": 1, "structure": "One P lies 0.20 Å inwards and 1.38 Å sideways from a site of In, with 1 O at 1.55 Å, 1 Se at 2.37 Å and 2 In at 2.63 and 2.76 Å. From it, that site's other neighbours are 1 Se at 3.60 Å. One O lies 0.74 Å inwards and 0.79 Å sideways from a site of Se, with 1 P at 1.55 Å and 1 In at 2.22 Å. From it, that site's other neighbours are 1 In at 3.44 Å. The two sites are 2.65 Å apart. The sheet bends by 0.2 Å across the cell. The P and the O are 1.54 Å apart."}]}, {"charge": 0, "method": "HSE06", "net_spin_μB": 0, "structure": "One P lies 0.25 Å inwards and 1.34 Å sideways from a site of In, with 1 O at 1.55 Å, 1 Se at 2.37 Å and 2 In at 2.63 and 2.74 Å. From it, that site's other neighbours are 1 Se at 3.88 Å. One O lies 0.81 Å inwards and 0.84 Å sideways from a site of Se, with 1 P at 1.55 Å and 1 In at 2.20 Å. From it, that site's other neighbours are 1 In at 3.43 Å. The two sites are 2.64 Å apart. The sheet bends by 0.2 Å across the cell. The P and the O are 1.55 Å apart.", "Bader_charges_e": ["P +0.85", "O -1.49"], "one_electron_levels_in_the_gap_eV": {"HSE06": ["0.10: filled, 51% on Se, 33% on In, 10% on P, 6% on O", "0.26: filled, 71% on Se, 26% on In"], "r²SCAN+rVV10 with spin–orbit coupling": ["0.11 (×2): filled", "0.33 (×2): filled"]}, "nearest_atoms": ["P 0.64 0.20 1.10", "O -0.62 0.77 1.80", "Se 1.67 -1.57 2.28", "In -2.12 2.29 1.27", "In 0.07 -0.79 -1.27", "Se -2.01 -2.14 2.69", "In 2.31 2.37 1.00", "Se -4.06 1.34 2.72", "In 4.08 -0.86 1.31", "In 1.81 -4.30 1.37", "Se 1.97 4.59 2.45", "Se -1.96 4.65 2.55", "In -4.03 -1.08 1.58", "In -2.03 2.51 -1.52", "Se 4.16 1.44 2.57", "In 2.14 2.61 -1.77", "In -2.14 -4.42 1.60"], "next_states_found": [{"higher_by_eV": {"HSE06": 0.17}, "net_spin_μB": 0, "structure": "One P lies 0.70 Å sideways from a site of In, with 1 O at 1.57 Å, 1 Se at 2.42 Å and 1 In at 2.67 Å. From it, that site's other neighbours are 1 Se at 3.36 Å. One O lies 1.01 Å inwards and 0.63 Å sideways from a site of Se, with 1 P at 1.57 Å and 1 In at 2.15 Å. From it, that site's other neighbours are 1 In at 3.21 Å. The two sites are 2.64 Å apart. The sheet bends by 0.2 Å across the cell. The P and the O are 1.56 Å apart."}]}, {"charge": -1, "method": "HSE06", "net_spin_μB": 1, "structure": "One P lies 1.41 Å from the sheet's middle plane, with 1 O at 1.55 Å and 2 In at 2.64 and 2.66 Å. One O lies 0.80 Å inwards and 0.85 Å sideways from a site of Se, with 1 P at 1.55 Å and 1 In at 2.10 Å. From it, that site's other neighbours are 1 In at 3.31 Å. A site of In is empty, and around it Se–Se is 3.93 Å, against 4.04 Å in the perfect sheet. The two sites are 2.64 Å apart. The sheet bends by 0.2 Å across the cell. The P and the O are 1.55 Å apart.", "largest_moments_μB": ["P 0.41", "O 0.12", "Se 0.10", "In 0.08", "In 0.06"], "Bader_charges_e": ["P +0.75", "O -1.48"], "one_electron_levels_in_the_gap_eV": {"HSE06": ["0.09: up, filled, 60% on Se, 32% on In, 5% on P", "0.22: up, filled, 64% on Se, 34% on In", "0.38: up, filled, 67% on Se, 27% on In", "0.94: up, filled, 36% on Se, 30% on P, 25% on In, 9% on O", "0.17: down, filled, 58% on Se, 34% on In, 6% on P", "0.25: down, filled, 66% on Se, 31% on In", "0.41: down, filled, 64% on Se, 26% on In, 7% on P", "2.14: down, empty, 35% on In, 31% on Se, 27% on P, 7% on O"], "r²SCAN+rVV10 with spin–orbit coupling": ["0.13: filled", "0.18: filled", "0.24 (×2): filled", "0.44: filled", "0.49: filled", "1.05: filled", "1.80: empty"]}, "charge_correction_eV": 0.68, "nearest_atoms": ["P 0.54 0.16 1.45", "O -0.69 1.01 1.86", "In -2.20 2.34 1.22", "In 0.23 -0.92 -0.94", "Se -1.79 -2.23 2.66", "Se 2.14 -2.21 2.59", "In 2.37 2.07 1.18", "Se -4.02 1.21 2.71", "Se 2.11 4.40 2.50", "Se -1.88 4.58 2.59", "In -3.86 -1.21 1.58", "In -1.94 2.36 -1.56", "In -1.87 -4.56 1.64", "In 2.17 -4.58 1.58", "In 4.25 -1.23 1.49", "Se 4.32 1.16 2.67"]}, {"charge": -2, "method": "HSE06", "net_spin_μB": 0, "structure": "One P lies 0.32 Å outwards and 1.32 Å sideways from a site of In, with 1 O at 1.57 Å and 2 In at 2.64 and 2.69 Å. From it, that site's other neighbours are 2 Se at 3.24 and 3.47 Å. One O lies 0.65 Å inwards and 1.01 Å sideways from a site of Se, with 1 P at 1.57 Å and 1 In at 2.06 Å. From it, that site's other neighbours are 1 In at 3.27 Å. The two sites are 2.64 Å apart. The sheet bends by 0.3 Å across the cell. The P and the O are 1.57 Å apart.", "Bader_charges_e": ["P +0.73", "O -1.49"], "one_electron_levels_in_the_gap_eV": {"HSE06": ["0.03: filled, 65% on Se, 34% on In", "0.08 (×2): filled, 68% on Se, 29% on In", "0.26: filled, 59% on Se, 33% on In, 5% on P", "0.39: filled, 69% on Se, 29% on In", "0.54: filled, 56% on Se, 27% on In, 11% on P, 5% on O", "1.29: filled, 32% on In, 31% on Se, 28% on P, 9% on O"], "r²SCAN+rVV10 with spin–orbit coupling": ["0.06 (×4): filled", "0.16 (×2): filled", "0.29 (×2): filled", "0.45 (×2): filled", "0.61 (×2): filled", "1.34 (×2): filled"]}, "charge_correction_eV": 2.71, "nearest_atoms": ["P 0.41 -0.17 1.85", "O -0.81 0.79 2.08", "In -2.18 2.08 1.25", "In 0.34 -1.11 -0.67", "In 2.26 1.62 1.27", "Se 2.33 -2.62 2.73", "Se -1.87 -2.58 2.88", "Se -4.03 0.95 2.74", "Se -1.86 4.35 2.60", "Se 2.14 4.09 2.51", "In -3.81 -1.48 1.65", "In -1.83 -4.85 1.71", "In -1.85 2.06 -1.52", "In 2.27 -4.91 1.63", "Se -1.61 -2.45 -2.11"]}], "lowest_neutral_shapes_of_the_search": [{"method": "r²SCAN+rVV10, roughly, in the small cell", "above_the_lowest_eV": 0.0, "net_spin_μB": 0, "structure": "One P lies 0.10 Å outwards and 0.75 Å sideways from a site of In, with 1 O at 1.58 Å, 1 Se at 2.46 Å and 1 In at 2.68 Å. From it, that site's other neighbours are 1 Se at 3.13 Å. One O lies 0.98 Å inwards and 0.47 Å sideways from a site of Se, with 1 P at 1.58 Å and 1 In at 2.17 Å. From it, that site's other neighbours are 1 In at 2.95 Å. The two sites are 2.64 Å apart. The P and the O are 1.58 Å apart."}, {"method": "r²SCAN+rVV10, roughly, in the small cell", "above_the_lowest_eV": 0.06, "net_spin_μB": 0, "structure": "One P lies 0.17 Å inwards and 1.34 Å sideways from a site of In, with 1 O at 1.55 Å, 1 Se at 2.41 Å and 2 In at 2.62 and 2.72 Å. From it, that site's other neighbours are 1 Se at 3.63 Å. One O lies 0.75 Å inwards and 0.80 Å sideways from a site of Se, with 1 P at 1.55 Å and 1 In at 2.22 Å. From it, that site's other neighbours are 1 In at 3.37 Å. The two sites are 2.64 Å apart. The P and the O are 1.56 Å apart."}, {"method": "r²SCAN+rVV10, roughly, in the small cell", "above_the_lowest_eV": 0.24, "net_spin_μB": 0, "structure": "One P lies 0.67 Å sideways from a site of In, with 1 O at 1.57 Å, 1 Se at 2.46 Å and 1 In at 2.66 Å. From it, that site's other neighbours are 1 Se at 3.41 Å. One O lies 1.05 Å inwards and 0.57 Å sideways from a site of Se, with 1 P at 1.57 Å and 1 In at 2.16 Å. From it, that site's other neighbours are 1 In at 3.19 Å. The two sites are 2.64 Å apart. The P and the O are 1.56 Å apart."}, {"method": "r²SCAN+rVV10, roughly, in the small cell", "above_the_lowest_eV": 0.43, "net_spin_μB": 0, "structure": "One P lies 0.07 Å inwards and 0.16 Å sideways from a site of In, with 2 Se at 2.31 Å and 1 In at 2.61 Å. One O lies 0.37 Å inwards and 0.75 Å sideways from a site of Se, with 2 In at 2.01 Å. Around a taken site of In, Se–Se has closed from 4.01 to 3.46 Å. The two sites are 2.64 Å apart. The P and the O are 3.14 Å apart."}], "the_same_neutral_atoms_as_another_defect": {"lower_by_eV": {"HSE06": 0.3, "r²SCAN+rVV10": 0.28}, "method": "HSE06", "net_spin_μB": 0, "structure": "One P lies 0.49 Å inwards and 1.13 Å sideways from a site of In, with 1 O at 1.55 Å and 2 Se at 2.35 Å. From it, that site's other neighbours are 1 In at 3.14 Å. One O lies 1.20 Å inwards and 0.24 Å sideways from a site of In, with 1 P at 1.55 Å and 1 In at 2.16 Å. Around a taken site of In, Se–Se has closed from 4.04 to 3.44 Å. A site of Se is empty, and around it In–In is 2.94 Å, against 4.04 Å in the perfect sheet. The two sites are 2.64 Å apart. Of the host's atoms, these have drawn together: In–In from 4.04 to 2.94 Å. The sheet bends by 0.2 Å across the cell. The P and the O are 1.55 Å apart."}, "run_times": ["r²SCAN+rVV10 single point in our DFT code (36 atoms): 12 s on 4 vCPUs (AMD EPYC).", "r²SCAN+rVV10 rough relaxations of the search, up to eight in turn, in our DFT code, 17 runs (36 atoms): 91 to 968 s each on 4 vCPUs (AMD EPYC 9755).", "relaxations with a learned potential, and not DFT (36 atoms): 3 s on one shared H100.", "r²SCAN+rVV10 single point in our DFT code, 5 runs (144 atoms): 93 to 230 s each on 16 vCPUs (AMD EPYC, AMD EPYC 9755).", "r²SCAN+rVV10 relaxation in our DFT code, 9 runs (144 atoms): 482 to 1,157 s each on 16 vCPUs (AMD EPYC 9755).", "r²SCAN+rVV10 relaxation in our DFT code, in which at least one calculation stopped for want of memory, 3 runs (144 atoms): 289 to 690 s each on 16 vCPUs (AMD EPYC 9755).", "r²SCAN+rVV10 relaxation in our DFT code, 3 runs (144 atoms): 23 to 26 s each on one H100.", "HSE06 single point in our DFT code (144 atoms): 19 s on one H100.", "HSE06 relaxation in our DFT code, 23 runs (144 atoms): 20 to 71 s each on one H100.", "r²SCAN+rVV10 search for a lower electronic state in our DFT code, in which at least one calculation stopped for want of memory, 8 runs (144 atoms): 251 to 600 s each on 16 vCPUs (AMD EPYC 9755).", "r²SCAN+rVV10 search for a lower electronic state in our DFT code, 8 runs (144 atoms): 19 to 23 s each on one H100.", "HSE06 search for a lower electronic state in our DFT code, 7 runs (144 atoms): 75 to 114 s each on one H100.", "screened hybrid single point in our DFT code (144 atoms): 60 s on one H200.", "screened hybrid single point with a search for a lower electronic state in our DFT code, 5 runs (144 atoms): 92 to 262 s each on one H100.", "rev-vdW-DF2 single point in our DFT code (144 atoms): 96 s on 16 vCPUs (AMD EPYC).", "rev-vdW-DF2 relaxation with a search for a lower electronic state in our DFT code, 5 runs (144 atoms): 318 to 1,229 s each on 16 vCPUs (AMD EPYC 9755).", "r²SCAN+rVV10 spin–orbit single point in our DFT code (144 atoms): 19 s on one H200.", "r²SCAN+rVV10 spin–orbit single point with a search for a lower electronic state in our DFT code, 5 runs (144 atoms): 24 to 69 s each on one H100.", "r²SCAN+rVV10 single point in our DFT code, in which at least one calculation stopped for want of memory, 2 runs (144 atoms): 293 to 358 s each on 16 vCPUs (AMD EPYC 9755).", "r²SCAN+rVV10 single point in our DFT code, 2 runs (144 atoms): 15 s each on one H100."]}